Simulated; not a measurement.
{"formula": "Y2Mo3O12", "space_group": "Pbcn", "property": "large polarons", "method": {"name": "r²SCAN, by Fröhlich's model and Feynman's solution of it, from the band masses, the Born charges and the vibrations at Γ", "program": "dft", "known_error": "In our tests on six simple semiconductors and halides, the electrons' coupling lay within 20% of the value that follows from measurements in five (listed by Devreese, arXiv:cond-mat/0004497) and was half of it in CuCl (whose measured phonon we took from memory), and holes, edges of d or f bands and compounds of Pb, Bi or Po weren't tested."}, "notes": ["Masses are in electron masses, at the polar phonons' energy from each band edge, and α is the Fröhlich coupling. The model leaves out short-range forces, which can trap a carrier whatever its α.", "Here k is in the reciprocal vectors of the cell that is given.", "The remaining notes are on the crystal's structure and ground state.", "A real form can lie above another if it is made at high pressure or temperature. DFT can also misrank two forms, as r²SCAN puts rutile above anatase, and hcp Co above bcc.", "In a wide-gap oxide of Ti, V, Nb, Ta, Mo or W, the gap in r²SCAN is typically 0 to 15% below the measured edge of absorption, by our tests."], "caution": "Some of these results are doubtful; see the notes after them.", "values": {"electron_frohlich_coupling": 5.08, "electron_polaron_binding_meV": 308, "electron_polaron_mass_m_e": null, "hole_frohlich_coupling": 9.49, "hole_polaron_binding_meV": null, "hole_polaron_mass_m_e": null, "mean_longitudinal_polar_phonon_meV": 56}, "structure": {"cell": {"a": 13.981, "b": 10.019, "c": 10.128}, "sites": [["Y", "8d", 0.118, 0.2492, 0.0327], ["Mo", "4c", 0, 0.974, 0.25], ["Mo", "8d", 0.1434, 0.3924, 0.3838], ["O", "8d", 0.0329, 0.3214, 0.4286], ["O", "8d", 0.0606, 0.1273, 0.865], ["O", "8d", 0.0835, 0.0762, 0.1675], ["O", "8d", 0.1395, 0.4338, 0.9111], ["O", "8d", 0.1645, 0.361, 0.215], ["O", "8d", 0.2353, 0.3212, 0.4802]], "relaxed_in": "r²SCAN", "starting_structure": "a calculated one from the Materials Project"}, "ground_state": {"method": "r²SCAN", "program": "dft", "energy_above_hull_meV_per_atom": 8, "magnetic_order": "none"}, "notes_on_the_results": {"notes": ["ε∞ is 2.78 and ε₀ is 6.97, and 1/ε∞ − 1/ε₀, as a mean over directions, is 0.216. The longitudinal polar modes that screen most lie between 28 and 122 meV. One mean stands for them only roughly.", "Electrons, at the zone-boundary point k = (0, 0.5, 0): the conductivity mass is 1.8, and α uses ⟨√m⟩² = 2.0, over 2 bands. Summed over the polar modes, α is 5.08, and with a mean phonon of 56 meV the length √(ħ/2mω) is 5.8 Å. The polaron is bound by 308 meV, and its mass is 11. With the band's anisotropy, the coupling adds to the polaron's mass, to first order, as α = 6.40 would in a round band. The bands' mixing, which is left out, would make the polaron heavier. By direction and band, the masses run from about 0.94 to 11 or more, so one mass stands for them only roughly. The polaron's mass counts as no value, since at so strong a coupling it rises steeply with any error in α, and the carrier may trap itself. Another valley at a point near k = (0, 0, 0.43), 0.08 eV further from the gap, is left out.", "Holes, at Γ: the conductivity mass is 11, and α uses ⟨√m⟩² = 7.0, over 4 bands. Summed over the polar modes, α is 9.49, and with a mean phonon of 56 meV the length √(ħ/2mω) is 3.1 Å. The polaron is bound by 698 meV, and its mass is 950. The bands' mixing, which is left out, would make the polaron heavier. By direction and band, the masses run from about 3.7 to 18 or more, so one mass stands for them only roughly. The polaron's binding and mass count as no value, since so strongly coupled a carrier may well trap itself and hop, which a large polaron's model doesn't describe.", "Each band within 0.12 eV of an edge is calculated out to 0.4 Å⁻¹ from it, and interpolated smoothly between the calculated directions. The conductivity mass is from the carriers' mean squared speed in those bands, by Boltzmann's weights. Their kT is set to two fifths of the phonons' energy, so that a parabolic band's current would be carried at that energy.", "For the coupling and the range of masses, a band is taken as a parabola in each direction, which understates α and the polaron's mass where it flattens further out. Where it doesn't reach the phonons' energy, the parabola is fitted where it comes nearest to that, and is rough. In the coupling, a split-off band counts by its Boltzmann factor at 300 K, or is left out if it's over 0.04 eV away and flat in some direction. A polaron's mass is the conductivity mass times the factor that Feynman's whole solution gives for the ellipsoid that best fits its band.", "The remaining notes are on the crystal's structure and ground state.", "The crystal lies 8 meV per atom above another structure of this formula, one built by analogy with a form of Sm₂Mo₃O₁₂, in space group C2/c."]}, "run_times": {"this_property": ["r²SCAN DFPT Γ-point phonons, permittivity and Born charges with their ground state (68 atoms, 8 k-points, further k-points of its own for the field's response): 13 s on one H100 GPU.", "r²SCAN single point with band energies, 5 runs (68 atoms, 8 k-points): from 27 s (bands at 14 k-points) to 85 s (bands at 56 k-points) on 16 vCPUs (AMD EPYC), summing to 4.3 min.", "r²SCAN single point with band energies (68 atoms, 8 k-points, bands at 7 k-points): 81 s on 4 vCPUs (Intel Xeon).", "Together these used 74 vCPU-minutes and 13 s of an H100."]}}